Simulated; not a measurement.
{"formula": "Sr2ZnZrS5", "space_group": "Cmc2_1", "property": "Bader charges", "method": {"name": "r²SCAN, with Bader's analysis of the density", "program": "our DFT code", "known_error": "In our tests on over 100 crystals, our DFT code's and VASP's mean charges of an element differed by 0.01 e in the median, and by about 0.3 e at most, in perchlorates, where our DFT code's match a calculation with all the electrons."}, "notes": ["Sites are numbered by element in the order of the structure's list, and are given only where an element's atoms differ by 0.05 e or more.", "A Bader charge is not an oxidation state: in a salt it's usually smaller, and in an alloy it also counts how the atoms share the space.", "Our own script averages the atoms' charges, and gives any maximum of the density on a bond between two like atoms of a non-metal or metalloid to those atoms.", "The remaining notes are on the crystal's structure and ground state.", "The gap in r²SCAN is typically 20 to 30% too narrow, by our tests."], "structure": {"cell": {"a": 3.896, "b": 17.251, "c": 12.275}, "sites": [["Sr", "4a", 0, 0.1079, 0], ["Sr", "4a", 0, 0.1251, 0.371], ["Zn", "4a", 0, 0.4451, 0.237], ["Zr", "4a", 0, 0.2106, 0.6656], ["S", "4a", 0, 0.0595, 0.6343], ["S", "4a", 0, 0.2851, 0.0246], ["S", "4a", 0, 0.3045, 0.3075], ["S", "4a", 0, 0.3546, 0.6798], ["S", "4a", 0, 0.4999, 0.4029]], "relaxed_in": "r²SCAN", "starting_structure": "a calculated one from the Alexandria database"}, "values": {"mean_charges_e": {"Sr": 1.55, "Zn": 0.91, "Zr": 2.22, "S": -1.25}, "charges_of_unlike_sites_e": {"S1": -1.1, "S2": -1.28, "S3": -1.26, "S4": -1.33, "S5": -1.27}, "mean_basin_volumes_Å3": {"Sr": 18.5, "Zn": 12.9, "Zr": 12.6, "S": 28.7}}, "ground_state": {"method": "r²SCAN", "program": "our DFT code", "energy_above_hull_meV_per_atom": 20, "magnetic_order": "none"}, "run_times": {"this_property": ["Our DFT code, r²SCAN single point with Bader charges (18 atoms, 120 k-points): 45 s on 4 vCPUs (AMD EPYC)."]}}